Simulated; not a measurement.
{"formula": "Ag2CdGeTeSe3", "space_group": "Cm", "property": "Seebeck coefficient against doping and temperature", "of": {"carriers": "holes"}, "method": {"name": "Boltzmann equation at a constant relaxation time, on HSE06's bands with spin–orbit coupling, as our own script fitted them to its levels and r²SCAN's", "program": "The DFT code and BoltzTraP2 26.3.1", "known_error": "In our tests on 16 doped crystals with gaps under 1 eV in r²SCAN, it missed 66 measured coefficients by 20 μV/K in the median, and nine in ten by under 70."}, "notes": ["BoltzTraP2 interpolated the bands from 290 k-points that symmetry leaves distinct, and misses further points near the edges by about 1 meV.", "Each mass is that of one parabolic band with as many holes and the same conductivity or Seebeck coefficient. Those are of the holes alone, and count the undoped crystal's own among them.", "The values without an axis are for grains of all orientations side by side. In so low a symmetry the axes are the conductivity's principal ones, which are found anew at each doping and temperature.", "While one sign of carrier conducts, the coefficient depends on how the relaxation time changes with energy, and not on its length. The second set of values has scattering in proportion to the density of states, which in doped crystals missed measurements by more, nearly always falling short, and sometimes had the wrong sign.", "Doping only moves the Fermi level in the static crystal's bands, which is crude at 10²¹ per cm³. Phonon drag and polarons are left out, and whether the crystal can be so doped or so heated isn't calculated.", "The remaining notes are on the crystal's structure and ground state.", "r²SCAN+rVV10 puts Cu's and Ag's filled d levels too high, so such a compound's gap is typically 0.6 to 1.1 eV too narrow, and can close."], "caution": "Some of these results are doubtful; see the notes after them.", "values": {"net_doping_per_cm3": [1e+18, 1e+19, 1e+20, 1e+21], "seebeck_coefficient_microvolt_per_K": {"300 K": [431, 246, 116, 57], "600 K": [583, 392, 220, 98], "900 K": [175, 464, 287, 128]}, "seebeck_coefficient_with_scattering_by_density_of_states_microvolt_per_K": {"300 K": [326, 147, 32, 30], "600 K": [399, 264, 100, 44], "900 K": [-396, 153, 164, 62]}, "seebeck_coefficient_by_axis_microvolt_per_K": {"best conducting": {"300 K": [428, 243, 115, 58], "600 K": [584, 391, 221, 97], "900 K": [366, 469, 286, 123]}, "second": {"300 K": [447, 261, 122, 43], "600 K": [581, 390, 213, 83], "900 K": [35, 447, 274, 117]}, "third": {"300 K": [413, 232, 102, 93], "600 K": [568, 399, 240, 155], "900 K": [-279, 464, 345, 200]}}, "conductivity_over_relaxation_time_1e18_per_ohm_m_s": {"300 K": [0.067, 0.63, 4.8, 32], "600 K": [0.046, 0.45, 4.1, 30], "900 K": [0.071, 0.37, 3.5, 28]}, "conductivity_over_relaxation_time_by_axis_1e18_per_ohm_m_s": {"best conducting": {"300 K": [0.15, 1.4, 10, 72], "600 K": [0.1, 1.0, 9.0, 68], "900 K": [0.12, 0.81, 7.7, 62]}, "second": {"300 K": [0.04, 0.39, 3.3, 19], "600 K": [0.03, 0.29, 2.7, 17], "900 K": [0.055, 0.23, 2.2, 16]}, "third": {"300 K": [0.01, 0.093, 0.64, 4.5], "600 K": [0.0066, 0.064, 0.56, 5.3], "900 K": [0.035, 0.063, 0.58, 6.1]}}, "undoped_seebeck_coefficient_microvolt_per_K": {"600 K": -361, "900 K": -248}, "undoped_seebeck_coefficient_with_scattering_by_density_of_states_microvolt_per_K": {"600 K": -544, "900 K": -354}, "undoped_seebeck_coefficient_by_axis_microvolt_per_K": {"best conducting": {"600 K": -162, "900 K": -100}, "second": {"600 K": -442, "900 K": -313}, "third": {"600 K": -577, "900 K": -396}}, "undoped_conductivity_over_relaxation_time_1e18_per_ohm_m_s": {"600 K": 0.0059, "900 K": 0.096}, "undoped_conductivity_over_relaxation_time_by_axis_1e18_per_ohm_m_s": {"best conducting": {"600 K": 0.0075, "900 K": 0.12}, "second": {"600 K": 0.0055, "900 K": 0.089}, "third": {"600 K": 0.0048, "900 K": 0.079}}, "undoped_carriers_of_each_sign_per_cm3": {"600 K": 2.2e+16, "900 K": 4.1e+17}, "fermi_level_below_the_valence_band_top_eV": {"300 K": [-0.06, 0.01, 0.1, 0.26], "600 K": [-0.2, -0.08, 0.05, 0.25], "900 K": [-0.37, -0.2, -0.01, 0.23]}, "conductivity_mass_in_electron_masses": {"300 K": [0.42, 0.45, 0.58, 0.89], "600 K": [0.61, 0.62, 0.69, 0.94], "900 K": [0.77, 0.77, 0.81, 1.0]}, "seebeck_mass_in_electron_masses": {"300 K": [0.62, 0.66, 0.93, 1.9], "600 K": [1.0, 1.0, 1.2, 1.8], "900 K": [1.3, 1.3, 1.4, 1.6]}, "highest_power_factor_over_relaxation_time_1e10_W_per_m_K2_s": {"300 K": 11, "600 K": 30, "900 K": 47}, "doping_at_that_power_factor_per_cm3": {"300 K": 6e+20, "600 K": 7e+20, "900 K": 7e+20}, "seebeck_coefficient_at_that_power_factor_microvolt_per_K": {"300 K": 72, "600 K": 120, "900 K": 150}, "with_a_coefficient_of_at_least_100_microvolt_per_K": {"highest_power_factor_over_relaxation_time_1e10_W_per_m_K2_s": {"300 K": 7.5}, "doping_at_that_power_factor_per_cm3": {"300 K": 2e+20}, "seebeck_coefficient_at_that_power_factor_microvolt_per_K": {"300 K": 100}}, "gap_of_these_bands_eV": 0.65}, "structure": {"cell": {"a": 8.529, "b": 8.358, "c": 7.38, "beta": 124.12}, "sites": [["Ag", "4b", 0, 0.2287, 0], ["Cd", "2a", 0.4705, 0, 0.4801], ["Ge", "2a", 0.9653, 0, 0.4816], ["Te", "2a", 0.3313, 0, 0.7476], ["Se", "2a", 0.8499, 0, 0.7087], ["Se", "4b", 0.3644, 0.2721, 0.2451]], "relaxed_in": "r²SCAN+rVV10", "starting_structure": "a calculated one from the Open Quantum Materials Database"}, "ground_state": {"method": "r²SCAN+rVV10", "program": "dft", "energy_above_hull_meV_per_atom": 40, "magnetic_order": "none"}, "notes_on_the_results": {"notes": ["The bands are r²SCAN's, corrected by a fit to HSE06's own levels at 38 k-points. Near the edges the fit misses a point that is left out of it by about 3 meV, on average.", "The bands have a gap of 0.65 eV, against a gap of 0.16 eV in r²SCAN with spin–orbit coupling. HSE06 was made self-consistent on a thin k-mesh, which can widen a narrow gap by about 0.05 eV.", "Within 0.3 eV of their top, the valence bands have maxima at Γ (one valley) and at Γ (one valley, 0.24 eV lower).", "The undoped crystal's own electrons and holes change the coefficient by 10 μV/K or more up to 10¹⁹ per cm³ at 900 K, and the second set's often at heavier doping and lower temperature too. Those values hang on the gap, and on giving electrons and holes the same relaxation time.", "The undoped values hang on the gap, and the coefficient above all on the assumption that electrons and holes have the same relaxation time. At 600 K they hold only for a perfect crystal, since a real one's defects can outnumber so few carriers. At 300 K the gap is too wide for the sums to give them.", "The highest power factor is sought among the dopings of 10¹⁷ to 10²¹ per cm³ that give the coefficient the carriers' own sign, and leave the Fermi level within 0.5 eV of the gap. At 300 K its coefficient is under 100 μV/K in size, so the carriers' own conduction of heat would leave a poor thermoelectric."]}, "run_times": {"this_property": ["r²SCAN single point, 2 runs (8 atoms): 15 s (45 k-points) and 33 s (180 k-points) on 4 vCPUs (Intel Xeon).", "r²SCAN single point with band energies (8 atoms, 96 k-points, bands at 194 k-points): 19 s on 16 vCPUs (AMD EPYC).", "r²SCAN single point with band energies, 2 runs (8 atoms, 96 k-points, bands at 5 k-points): 17 to 19 s each on 4 vCPUs (Intel Xeon).", "r²SCAN+SOC single point with band energies, 8 runs (8 atoms, 100 k-points): from 14 s (bands at 10 k-points) to 98 s (bands at 89 k-points) on 16 vCPUs (AMD EPYC), summing to 5.6 min.", "Gaussian-process model of a hybrid's correction to the bands, 3 runs: 1 to 2 s each on 4 vCPUs (AMD EPYC), summing to 5 s.", "HSE06+SOC single point with band energies, 2 runs (8 atoms, 16 k-points, light settings): 4.2 min (bands at 12 k-points) and 4.5 min (bands at 18 k-points) on 16 vCPUs (AMD EPYC).", "BoltzTraP2, band interpolation and Boltzmann transport (8 atoms, 8 bands, 290 irreducible k-points): 14 s on 4 vCPUs (AMD EPYC).", "BoltzTraP2, band interpolation and search for valleys (8 atoms, 8 bands, 290 irreducible k-points): 11 s on 4 vCPUs (AMD EPYC).", "Together these used 4.0 vCPU-hours."]}}